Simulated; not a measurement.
{"formula": "Ca2AuBi", "space_group": "Fm-3m", "property": "spin–orbit splittings at the band edges", "method": {"name": "r²SCAN with spin–orbit coupling", "program": "dft", "known_error": "In our tests on 11 semiconductors with no atom heavier than tellurium, r²SCAN's split-off energies were typically 5% under the measured ones (in Carrier and Wei, arXiv:cond-mat/0403409), while its gaps are usually too narrow, and its spin splittings have had only one test against measurement (Sakano et al., arXiv:1205.3005)."}, "notes": ["The bands, and so the gap, were made self-consistent with spin–orbit coupling, with no atom moved.", "The ground state's gap with the coupling is from another run, whose band edges were sought in another way.", "The remaining notes are on the crystal's structure and ground state.", "The ground state's two gaps alone don't show whether spin–orbit coupling has inverted the bands.", "Without spin–orbit coupling, the gap in r²SCAN+rVV10 of a compound of Pb, Bi or Po can be far wider than the real one, as it is in PbTe and Bi₂Te₃.", "With spin–orbit coupling a gap in r²SCAN+rVV10 is usually too narrow, unless the bands are inverted, so it needn't be nearer the real one than the gap without."], "structure": {"cell": {"a": 7.528}, "sites": [["Ca", "8c", 0.25, 0.25, 0.25], ["Au", "4a", 0, 0, 0], ["Bi", "4b", 0.5, 0.5, 0.5]], "relaxed_in": "r²SCAN+rVV10", "starting_structure": "a calculated one from the Open Quantum Materials Database"}, "values": {"r²SCAN_gap_without_the_coupling_eV": 0.23, "r²SCAN_gap_with_the_coupling_eV": 0.0}, "ground_state": {"method": "r²SCAN+rVV10", "program": "dft", "energy_above_hull_meV_per_atom": 41, "magnetic_order": "none"}, "notes_on_the_results": {"notes": ["With the coupling any gap is under 0.05 eV in this functional, so there are no band edges to tell of.", "The remaining notes are on the crystal's structure and ground state.", "Another structure of this formula, one from our own calculations in space group P2_1/m, lies 31 meV per atom below the crystal."]}, "run_times": {"this_property": ["r²SCAN single point, 2 runs (4 atoms): 5 s (5×5×5 k-mesh) and 6 s (7×7×7 k-mesh) on 4 vCPUs (AMD EPYC).", "r²SCAN single point with band energies, 5 runs (4 atoms, 6×6×6 k-mesh): from 5 s (bands at 22 k-points) to 6 s (bands at 19 k-points) on 4 vCPUs (AMD EPYC), summing to 28 s.", "r²SCAN+SOC single point with band energies (4 atoms, 5×5×5 k-mesh, with a search for the band edges over many further k-points): 5 s on 16 vCPUs (AMD EPYC).", "Together these used 3.9 vCPU-minutes."]}}